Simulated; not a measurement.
{"formula": "MgTa2O6", "space_group": "Pbcn", "property": "point defect", "of": {"defect": "Co on Mg's site"}, "method": {"name": "r²SCAN supercell at one k-point, searched from several starting structures in PBEsol, relaxed in VASP, given its energies by single points in our DFT code, corrected for its size, and set against HSE06's band edges", "program": "VASP 6.6.1 for the supercells' structures, with our DFT code for their energies, our DFT code for the band edges and the permittivity, and pydefect 0.10.1 for the correction", "known_error": "Twenty-nine levels of Ti to Cu, nearly all in tetrahedral semiconductors, were 0.2 eV from measured ones on average, but both in gaps of over 3.5 eV were 0.8 too high; formation energies were 0.5 eV off for Schottky and Frenkel pairs, nearly all in halides, and a like calculation of neutral oxygen vacancies was 0.8 eV off. All those tests but the oxygen vacancies' had VASP's energies for the supercells, and not our DFT code's. The cells weren't relaxed again in our DFT code, which would usually change the energies only slightly. A capture's relaxation and emission peak are more sensitive to that."}, "notes": ["Charges from +3 to −1 were calculated, in a supercell of 144 atoms whose images lie 11.4 Å apart. There, at one mean-value k-point, away from Γ, VASP relaxed 25 defect structures with PBEsol, and then, with r²SCAN, the best at each charge that the defect held. A relaxation stops, often at its first step in the second functional, once it is predicted to gain under 4 meV more in the first or 8 meV in the second, and that gain is counted. One that runs out of steps may have up to 50 meV left. The size correction (after Kumagai and Oba) uses a static permittivity of 12 to 24 by axis.", "The remaining notes are on the crystal's structure and ground state.", "In a wide-gap oxide of Ti, V, Nb, Ta, Mo or W, the gap in r²SCAN is typically 0 to 15% below the measured edge of absorption, by our tests."], "structure": {"cell": {"a": 14.19, "b": 5.713, "c": 5.038}, "sites": [["Mg", "4c", 0, 0.1606, 0.25], ["Ta", "8d", 0.1598, 0.3215, 0.7424], ["O", "8d", 0.0793, 0.1155, 0.5902], ["O", "8d", 0.0962, 0.3952, 0.0712], ["O", "8d", 0.2442, 0.3745, 0.4176]], "relaxed_in": "r²SCAN", "starting_structure": "a guess, made by putting other elements into another crystal's structure, and relaxing or resizing it with learned potentials"}, "values": {"host_band_gap_eV": 5.76, "stable_charges": [3, 2, 1, 0, -1], "further_charges_may_be_stable": true, "transition_levels": [{"charges": "+3/+2", "above_valence_band_eV": 0.66, "below_conduction_band_eV": 5.1}, {"charges": "+2/+1", "above_valence_band_eV": 1.28, "below_conduction_band_eV": 4.48}, {"charges": "+1/0", "above_valence_band_eV": 2.29, "below_conduction_band_eV": 3.46}, {"charges": "0/-1", "above_valence_band_eV": 4.92, "below_conduction_band_eV": 0.83}], "formation_energy_with_fermi_level_at_valence_band_top_eV": {"+3": -4.14, "+2": -3.48, "+1": -2.2, "0": 0.09, "-1": 5.02}, "formation_energy_with_fermi_level_in_mid_gap_eV": 0.09, "growth_for_these_energies": {"favours_the_defect": "most", "chemical_potentials_from_elements_at_0_K_eV": {"Co": 0.0, "Mg": -4.02}, "in_equilibrium_with": ["solid CoTa₂O₆ from the Materials Project"]}, "unpaired_electrons": {"+3": 2, "+2": 1, "+1": null, "0": 3, "-1": 2}, "capture_of_a_carrier": {"charge_before": 2, "captures": "electron", "zero_phonon_line_eV": 4.48, "relaxation_energy_eV": 0.59, "mean_phonon_energy_meV": 88, "huang_rhys_factor": null, "classical_barrier_to_nonradiative_capture_eV": null, "emission_peak_if_radiative_eV": 3.89, "emission_width_at_300_K_eV": 0.55}}, "ground_state": {"method": "r²SCAN", "program": "our DFT code", "energy_above_hull_meV_per_atom": 0, "magnetic_order": "none"}, "notes_on_the_results": {"notes": ["Aligned by the mean electrostatic potential, HSE06's valence-band top lies 0.75 eV below r²SCAN's, and its conduction-band bottom 0.36 eV above r²SCAN's, whose gap is 4.66 eV with the supercell's settings. These values leave out spin–orbit coupling, which narrows the ground state's gap by 0.03 eV. Unless it is said below, a deep level stays put while those edges move, so its depth changes by that edge's shift.", "The formation energies and levels are from single points in our DFT code with r²SCAN, at the same k-point, on the structures that VASP relaxed: the perfect cell's and the defect's at charges of +3, +2, +1, 0 and −1. The elements' energies are our DFT code's too, as the chemical potentials are. The structures, the spins, the orbitals that decide which states count and the relaxation that follows a capture are VASP's. So are r²SCAN's own gap and band edges above, and the energy by which the perfect crystal traps a carrier, which therefore compares only roughly with the energies here.", "At a charge of +1, it has 6 O at 1.90 to 2.04 Å, where Mg had 6 O at 2.07 to 2.11 Å. At a charge of 0, with three unpaired electrons and 91% of the atoms' spin on one Co, it has 6 O at 2.04 to 2.13 Å, where Mg had 6 O at 2.07 to 2.11 Å. At a charge of +2, with one unpaired electron and 83% of the atoms' spin on one Co, it has 6 O at 1.88 to 1.98 Å, where Mg had 6 O at 2.07 to 2.11 Å. At a charge of +3, with two unpaired electrons and 52% of the atoms' spin on one Co, it has 6 O at 1.85 to 1.93 Å, where Mg had 6 O at 2.07 to 2.11 Å. At a charge of −1, with two unpaired electrons and 92% of the atoms' spin on one Co, it has 6 O at 2.09 to 2.18 Å, where Mg had 6 O at 2.07 to 2.11 Å.", "At a charge of +2 the defect can capture an electron from the conduction-band bottom, which frees 4.48 eV. The atoms then move, by 0.9 amu^½ Å in mass-weighted distance, and give 0.59 eV to phonons, so the emission peaks at 3.89 eV. Of that relaxation, 0.24 eV is the correction for the cell's size, mostly for the ions' polarisation beyond it. The motion and its forces are only those within the cell. By the forces that set off that motion, the phonons' mean energy is 88 meV. That makes the band 0.54 eV wide at half its height in the cold, and 0.55 eV at 300 K. The classical barrier to capture and the Huang–Rhys factor are too sensitive to the small forces that were left on the initial structure to be given. Any error in HSE06's gap passes into these energies. Stiff modes rule the phonons' mean energy, so a Huang–Rhys factor made from it would be a lower bound. This isn't the light of a transition within Co's own d or f shells, which wasn't calculated. The electron is taken from its band's edge, though by this method it first traps itself in this crystal, by 0.62 eV, which would lower the zero-phonon line by as much. In our tests in GaN, this method's emission peaks were 0.15 to 0.9 eV too low.", "Where Co has a partly filled d or f shell, its levels are less sure, since r²SCAN misplaces such a shell. The spin isn't settled, since with four unpaired electrons the charge of +1 lies only about 0.12 eV higher than with none.", "O₂ is taken as no richer than at 1000 K and 1 bar, and all else is at 0 K. With the Fermi level less than 2.20 eV above the valence-band top, or less than 0.74 eV below the conduction-band bottom, its energy is below zero, so it would form until it had pushed the Fermi level back.", "The level (+3/+2) lies inside r²SCAN's own valence band, and would leave the gap if it moved with that edge to HSE06's. By this method, the last hole at a charge of +3 is bound hardly more deeply, if at all, than one that traps itself in the perfect crystal, which gains 0.69 eV with its self-interaction avoided. So it may belong or pass to the host, and that charge may not be stable. No charge more positive than +3 was calculated, though it may reach one, so a level may be missing, and the formation energy too high. Only the nearest neighbours are listed, so longer bonds may be left out. In such a compound of Ta, HSE06's gap may be too wide as well as too narrow, and the levels' depths err with it. The edges' error also passes into the formation energies of charged states, and of those with a shallow or localised carrier."]}, "run_times": {"this_property": ["Our DFT code, r²SCAN single point (36 atoms, 24 k-points): 12 s on 4 vCPUs (Intel Xeon).", "Our DFT code, HSE06 single point with band energies (36 atoms, 18 k-points, bands at 2 k-points): 74 s on 16 vCPUs (AMD EPYC).", "Our DFT code, r²SCAN single point with band energies (36 atoms, 50 k-points, bands at 4 k-points): 5 s on 16 vCPUs (AMD EPYC).", "Our DFT code, r²SCAN DFPT Γ-point phonons, permittivity and Born charges with their ground state (36 atoms, 24 k-points, further k-points of its own for the field's response): 77 s on 16 vCPUs (AMD EPYC).", "pydefect, finite-size charge corrections, 32 runs: 1 to 3 s each on 4 vCPUs, summing to 62 s.", "Our DFT code, r²SCAN single point, 6 runs (144 atoms, 1 k-point): from 47 s to 3.2 min (spin-polarised) on 4 vCPUs (Intel Xeon), summing to 13 min.", "Its runs, timed or not, include those on the perfect crystal, and any on an element, but not those behind its hull of competing phases."]}}